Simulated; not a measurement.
{"series": "Lone atoms going under Pd(100)", "what_changes": "the guest", "about": "These values are gathered from the members' own records, and the series may have further members that aren't given here. A pair of members is compared in the methods that have both. The methods disagree on it if two put it in opposite orders, each by more than any stated margin, and it's otherwise too close to tell if one is within that margin. Signs are counted likewise. A percentage is null where the mean size is within the margin. Agreement between methods doesn't show that they're right.", "quantities": [{"quantity": "the shallow state's energy over that on the face, in eV", "methods_and_checks": ["Plane-wave PAW DFT in VASP 6.6.1, with its usual datasets at 450 eV. rev-vdW-DF2 made the structures, from the proposals of the learned potential PET-MAD. RPBE, BEEF-vdW and r²SCAN+rVV10 are single points on those, with all lengths scaled to each one's own lattice. The face is an ideal one, in a small cell with no other defect, and energies are electronic unless they say otherwise. The shallow zone is the first 2 to 3 Å under the face, and the deep one the next as many. The values are for one atom going under, while any others stay on the face. Our check against measurements, mostly quoted ones, had only lone atoms in pure metals, with no halogen and only two on a lattice site. It added the interstitials' zero-point energies. For the deepest H's energy against the enthalpy of solution in the bulk, in 14 cases (H), rev-vdW-DF2 was off by a mean 0.11 eV (24% of their mean size), and by 21% in the changes between them, which met our mark. The first figure is 42% in RPBE, 52% in BEEF-vdW and 23% in r²SCAN+rVV10. For the face's state against the deepest, beside the enthalpy of segregation, in 15 cases (C, S, Si and H), rev-vdW-DF2 was off by a mean 0.29 eV (23% of their mean size), and by 56% in the changes between them, which missed our mark. The first figure is 25% in RPBE, 25% in BEEF-vdW and 30% in r²SCAN+rVV10. Those on a lattice site were off by 0.70 eV (50%) and 0.75 eV (79%), against measurements that we had marked beforehand as weak. For the barriers against measured ones, most of which are of diffusion in the bulk and were set beside the inner hop's, in 15 cases (C, H, N and O), rev-vdW-DF2 was off by a mean 0.24 eV (18% of their mean size), and by 34% in the changes between them, which missed our mark. The first figure is 17% in RPBE, 19% in BEEF-vdW and 19% in r²SCAN+rVV10."], "members": [{"member": "H", "rev-vdW-DF2": 0.37, "RPBE": 0.28, "BEEF-vdW": 0.26, "r²SCAN+rVV10": 0.37}, {"member": "C", "rev-vdW-DF2": 0.57, "RPBE": 0.47, "BEEF-vdW": 0.34, "r²SCAN+rVV10": 0.58}, {"member": "O", "rev-vdW-DF2": 1.29, "RPBE": 1.16, "BEEF-vdW": 1.03, "r²SCAN+rVV10": 1.27}], "agreement": {"margin": 0.05, "all methods": {"on_each_member's_sign": {"agree": 3, "disagree": 0}, "on_each_pair's_order": {"agree": 3, "disagree": 0}}, "RPBE against rev-vdW-DF2": {"on_each_member's_sign": {"agree": 3, "disagree": 0}, "on_each_pair's_order": {"agree": 3, "disagree": 0}, "mean_difference": -0.107, "mean_absolute_difference_as_percent_of_the_mean_size": 14.3, "mean_absolute_difference_in_changes_between_members_as_percent_of_their_mean_size": 4.3}, "BEEF-vdW against rev-vdW-DF2": {"on_each_member's_sign": {"agree": 3, "disagree": 0}, "on_each_pair's_order": {"agree": 3, "disagree": 0}, "mean_difference": -0.2, "mean_absolute_difference_as_percent_of_the_mean_size": 26.9, "mean_absolute_difference_in_changes_between_members_as_percent_of_their_mean_size": 16.3}, "r²SCAN+rVV10 against rev-vdW-DF2": {"on_each_member's_sign": {"agree": 3, "disagree": 0}, "on_each_pair's_order": {"agree": 3, "disagree": 0}, "mean_difference": -0.00333, "mean_absolute_difference_as_percent_of_the_mean_size": 1.3, "mean_absolute_difference_in_changes_between_members_as_percent_of_their_mean_size": 3.3}}}, {"quantity": "the deep state's energy over that on the face, in eV", "methods_and_checks": ["Plane-wave PAW DFT in VASP 6.6.1, with its usual datasets at 450 eV. rev-vdW-DF2 made the structures, from the proposals of the learned potential PET-MAD. RPBE, BEEF-vdW and r²SCAN+rVV10 are single points on those, with all lengths scaled to each one's own lattice. The face is an ideal one, in a small cell with no other defect, and energies are electronic unless they say otherwise. The shallow zone is the first 2 to 3 Å under the face, and the deep one the next as many. The values are for one atom going under, while any others stay on the face. Our check against measurements, mostly quoted ones, had only lone atoms in pure metals, with no halogen and only two on a lattice site. It added the interstitials' zero-point energies. For the deepest H's energy against the enthalpy of solution in the bulk, in 14 cases (H), rev-vdW-DF2 was off by a mean 0.11 eV (24% of their mean size), and by 21% in the changes between them, which met our mark. The first figure is 42% in RPBE, 52% in BEEF-vdW and 23% in r²SCAN+rVV10. For the face's state against the deepest, beside the enthalpy of segregation, in 15 cases (C, S, Si and H), rev-vdW-DF2 was off by a mean 0.29 eV (23% of their mean size), and by 56% in the changes between them, which missed our mark. The first figure is 25% in RPBE, 25% in BEEF-vdW and 30% in r²SCAN+rVV10. Those on a lattice site were off by 0.70 eV (50%) and 0.75 eV (79%), against measurements that we had marked beforehand as weak. For the barriers against measured ones, most of which are of diffusion in the bulk and were set beside the inner hop's, in 15 cases (C, H, N and O), rev-vdW-DF2 was off by a mean 0.24 eV (18% of their mean size), and by 34% in the changes between them, which missed our mark. The first figure is 17% in RPBE, 19% in BEEF-vdW and 19% in r²SCAN+rVV10."], "members": [{"member": "H", "rev-vdW-DF2": 0.44, "RPBE": 0.37, "BEEF-vdW": 0.36, "r²SCAN+rVV10": 0.49}, {"member": "C", "rev-vdW-DF2": 0.72, "RPBE": 0.61, "BEEF-vdW": 0.49, "r²SCAN+rVV10": 0.76}, {"member": "O", "rev-vdW-DF2": 1.88, "RPBE": 1.68, "BEEF-vdW": 1.53, "r²SCAN+rVV10": 1.83}, {"member": "P", "note": "The shallow state has one of the film's atoms 1.3 Å off its site, so its energy includes that rearrangement. The shallow state isn't the lowest that was found. A structure with one of the film's atoms moved by over 1.5 Å lies 0.19 eV lower, in rev-vdW-DF2 on the structures' mesh, and such structures weren't sought for themselves.", "rev-vdW-DF2": 1.59, "RPBE": 1.21, "BEEF-vdW": 1.07, "r²SCAN+rVV10": 1.6}, {"member": "S", "note": "The shallow state has one of the film's atoms 1.3 Å off its site, so its energy includes that rearrangement.", "rev-vdW-DF2": 2.71, "RPBE": 2.27, "BEEF-vdW": 2.13, "r²SCAN+rVV10": 2.68}], "agreement": {"margin": 0.05, "all methods": {"on_each_member's_sign": {"agree": 5, "disagree": 0}, "on_each_pair's_order": {"agree": 10, "disagree": 0}}, "RPBE against rev-vdW-DF2": {"on_each_member's_sign": {"agree": 5, "disagree": 0}, "on_each_pair's_order": {"agree": 10, "disagree": 0}, "mean_difference": -0.24, "mean_absolute_difference_as_percent_of_the_mean_size": 16.3, "mean_absolute_difference_in_changes_between_members_as_percent_of_their_mean_size": 17.7}, "BEEF-vdW against rev-vdW-DF2": {"on_each_member's_sign": {"agree": 5, "disagree": 0}, "on_each_pair's_order": {"agree": 10, "disagree": 0}, "mean_difference": -0.352, "mean_absolute_difference_as_percent_of_the_mean_size": 24.0, "mean_absolute_difference_in_changes_between_members_as_percent_of_their_mean_size": 22.6}, "r²SCAN+rVV10 against rev-vdW-DF2": {"on_each_member's_sign": {"agree": 5, "disagree": 0}, "on_each_pair's_order": {"agree": 10, "disagree": 0}, "mean_difference": 0.004, "mean_absolute_difference_as_percent_of_the_mean_size": 2.5, "mean_absolute_difference_in_changes_between_members_as_percent_of_their_mean_size": 4.7}}}, {"quantity": "the barrier from the face to the shallow state, in eV", "methods_and_checks": ["Plane-wave PAW DFT in VASP 6.6.1, with its usual datasets at 450 eV. rev-vdW-DF2 made the structures, from the proposals of the learned potential PET-MAD. RPBE, BEEF-vdW and r²SCAN+rVV10 are single points on those, with all lengths scaled to each one's own lattice. The face is an ideal one, in a small cell with no other defect, and energies are electronic unless they say otherwise. The shallow zone is the first 2 to 3 Å under the face, and the deep one the next as many. The values are for one atom going under, while any others stay on the face. Our check against measurements, mostly quoted ones, had only lone atoms in pure metals, with no halogen and only two on a lattice site. It added the interstitials' zero-point energies. For the deepest H's energy against the enthalpy of solution in the bulk, in 14 cases (H), rev-vdW-DF2 was off by a mean 0.11 eV (24% of their mean size), and by 21% in the changes between them, which met our mark. The first figure is 42% in RPBE, 52% in BEEF-vdW and 23% in r²SCAN+rVV10. For the face's state against the deepest, beside the enthalpy of segregation, in 15 cases (C, S, Si and H), rev-vdW-DF2 was off by a mean 0.29 eV (23% of their mean size), and by 56% in the changes between them, which missed our mark. The first figure is 25% in RPBE, 25% in BEEF-vdW and 30% in r²SCAN+rVV10. Those on a lattice site were off by 0.70 eV (50%) and 0.75 eV (79%), against measurements that we had marked beforehand as weak. For the barriers against measured ones, most of which are of diffusion in the bulk and were set beside the inner hop's, in 15 cases (C, H, N and O), rev-vdW-DF2 was off by a mean 0.24 eV (18% of their mean size), and by 34% in the changes between them, which missed our mark. The first figure is 17% in RPBE, 19% in BEEF-vdW and 19% in r²SCAN+rVV10."], "members": [{"member": "H", "rev-vdW-DF2": 0.4, "RPBE": 0.31, "BEEF-vdW": 0.29, "r²SCAN+rVV10": 0.4}, {"member": "C", "rev-vdW-DF2": 1.39, "RPBE": 1.3, "BEEF-vdW": 1.17, "r²SCAN+rVV10": 1.43}, {"member": "O", "rev-vdW-DF2": 1.35, "RPBE": 1.21, "BEEF-vdW": 1.11, "r²SCAN+rVV10": 1.34}], "agreement": {"margin": 0.05, "all methods": {"on_each_member's_sign": {"agree": 3, "disagree": 0}, "on_each_pair's_order": {"agree": 2, "disagree": 0, "too_close_to_tell": 1}}, "RPBE against rev-vdW-DF2": {"on_each_member's_sign": {"agree": 3, "disagree": 0}, "on_each_pair's_order": {"agree": 2, "disagree": 0, "too_close_to_tell": 1}, "mean_difference": -0.107, "mean_absolute_difference_as_percent_of_the_mean_size": 10.2, "mean_absolute_difference_in_changes_between_members_as_percent_of_their_mean_size": 5.1}, "BEEF-vdW against rev-vdW-DF2": {"on_each_member's_sign": {"agree": 3, "disagree": 0}, "on_each_pair's_order": {"agree": 2, "disagree": 0, "too_close_to_tell": 1}, "mean_difference": -0.19, "mean_absolute_difference_as_percent_of_the_mean_size": 18.2, "mean_absolute_difference_in_changes_between_members_as_percent_of_their_mean_size": 13.1}, "r²SCAN+rVV10 against rev-vdW-DF2": {"on_each_member's_sign": {"agree": 3, "disagree": 0}, "on_each_pair's_order": {"agree": 2, "disagree": 0, "too_close_to_tell": 1}, "mean_difference": 0.01, "mean_absolute_difference_as_percent_of_the_mean_size": 1.6, "mean_absolute_difference_in_changes_between_members_as_percent_of_their_mean_size": 5.1}}}, {"quantity": "the barrier from the shallow state to the deep state, in eV", "methods_and_checks": ["Plane-wave PAW DFT in VASP 6.6.1, with its usual datasets at 450 eV. rev-vdW-DF2 made the structures, from the proposals of the learned potential PET-MAD. RPBE, BEEF-vdW and r²SCAN+rVV10 are single points on those, with all lengths scaled to each one's own lattice. The face is an ideal one, in a small cell with no other defect, and energies are electronic unless they say otherwise. The shallow zone is the first 2 to 3 Å under the face, and the deep one the next as many. The values are for one atom going under, while any others stay on the face. Our check against measurements, mostly quoted ones, had only lone atoms in pure metals, with no halogen and only two on a lattice site. It added the interstitials' zero-point energies. For the deepest H's energy against the enthalpy of solution in the bulk, in 14 cases (H), rev-vdW-DF2 was off by a mean 0.11 eV (24% of their mean size), and by 21% in the changes between them, which met our mark. The first figure is 42% in RPBE, 52% in BEEF-vdW and 23% in r²SCAN+rVV10. For the face's state against the deepest, beside the enthalpy of segregation, in 15 cases (C, S, Si and H), rev-vdW-DF2 was off by a mean 0.29 eV (23% of their mean size), and by 56% in the changes between them, which missed our mark. The first figure is 25% in RPBE, 25% in BEEF-vdW and 30% in r²SCAN+rVV10. Those on a lattice site were off by 0.70 eV (50%) and 0.75 eV (79%), against measurements that we had marked beforehand as weak. For the barriers against measured ones, most of which are of diffusion in the bulk and were set beside the inner hop's, in 15 cases (C, H, N and O), rev-vdW-DF2 was off by a mean 0.24 eV (18% of their mean size), and by 34% in the changes between them, which missed our mark. The first figure is 17% in RPBE, 19% in BEEF-vdW and 19% in r²SCAN+rVV10."], "members": [{"member": "H", "rev-vdW-DF2": 0.22, "RPBE": 0.2, "BEEF-vdW": 0.2, "r²SCAN+rVV10": 0.24}, {"member": "C", "rev-vdW-DF2": 1.29, "RPBE": 1.2, "BEEF-vdW": 1.18, "r²SCAN+rVV10": 1.32}], "agreement": {"margin": 0.05, "all methods": {"on_each_member's_sign": {"agree": 2, "disagree": 0}, "on_each_pair's_order": {"agree": 1, "disagree": 0}}, "RPBE against rev-vdW-DF2": {"on_each_member's_sign": {"agree": 2, "disagree": 0}, "on_each_pair's_order": {"agree": 1, "disagree": 0}, "mean_difference": -0.055, "mean_absolute_difference_as_percent_of_the_mean_size": 7.3, "mean_absolute_difference_in_changes_between_members_as_percent_of_their_mean_size": 6.5}, "BEEF-vdW against rev-vdW-DF2": {"on_each_member's_sign": {"agree": 2, "disagree": 0}, "on_each_pair's_order": {"agree": 1, "disagree": 0}, "mean_difference": -0.065, "mean_absolute_difference_as_percent_of_the_mean_size": 8.6, "mean_absolute_difference_in_changes_between_members_as_percent_of_their_mean_size": 8.4}, "r²SCAN+rVV10 against rev-vdW-DF2": {"on_each_member's_sign": {"agree": 2, "disagree": 0}, "on_each_pair's_order": {"agree": 1, "disagree": 0}, "mean_difference": 0.025, "mean_absolute_difference_as_percent_of_the_mean_size": 3.3, "mean_absolute_difference_in_changes_between_members_as_percent_of_their_mean_size": 0.9}}}]}